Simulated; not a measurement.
{"subject": "A step of wet etching: the Mo–N bond of MoO₂(OH)–NHMoO₂OH, attacked in water by HO₂⁻, keeping its O–O bond, with 3 further water molecules", "context": "The cluster is a free molecule that stands for one site of the oxidised surface of a nitride of Mo, with no lattice to hold it. A metal starts with at most four neighbours here, fewer than it has in many solids, and so may react far more easily than its film. Its levels include its uptake of water, which is taken to be fast, so they aren't like for like with a nonmetal's. It can take up only the case's own few waters, which it shares with any second metal, so it may still have too few. The etchant is met in the SC-1 clean. Clusters and etchants are crossed systematically, so this needn't be a workable etch, and one step's rate isn't a film's etch rate.", "cluster_smiles": "[O]=[Mo](=[O])([OH])[NH:2][Mo:1](=[O])(=[O])[OH]", "etchant_smiles": "[O-:3]O", "numbered_atoms": "1 is the centre, 2 leaves it, and 3 or an atom like it attacks. Protons on N, O, S and halogens are free to move, so the names are of the starting forms.", "total_charge": -1, "method": {"search": "A learned potential (OrbMol-v2), with a correction for the solvent that we fitted to DFT, searched at random for the complexes, intermediates and saddles, with protons passing directly or by way of the other molecules. It kept only paths on which the named etchant breaks the named bond, though a water may bind the centre too, and which leave the cluster's other bonds whole. So an attack by another of the molecules, on another bond or on a capping group may be faster. It also left out structures with a further bridge to a metal, which can be much lower. Most of that search ran on a quicker network that we taught to copy the potential, which then refined the lowest. A second search tried more of the waters on each metal, and other ways of sharing them and their protons, at the minima and saddles of the likelier paths, and a third did so again at those that then seemed to decide the barrier. DFT converged those that seemed clearly lower, and ωB97M-V chose among them. B3LYP-D4 binds each of a metal's ligands about 10 kJ/mol more weakly than ωB97M-V. That, and its liking for H₃O⁺, were then allowed for in choosing those forms, the paths and the side wells. All structures are closed shells, so no path by way of radicals, or of the solid's own electrons and holes, was searched.", "structures_and_vibrations": "B3LYP-D4 in PySCF, in a C-PCM continuum of water with SMD's radii (but at least 2 Å for metals), then converged the lowest candidates, followed each saddle downhill to both its ends by relaxations in short steps, and gave the vibrations, by differences of its forces. Its basis is def2-SVP on H to F, and def2-TZVP on heavier atoms without the main groups' f functions, with diffuse functions on N, chalcogens and halogens. Every structure, vibration and energy here is from DFT or beyond. ", "energies": "Final energies are single points by PySCF, in the def2-TZVPD basis with density fitting, in SMD's continuum of water at 25 °C, with SMD18's radii for Br and I and at least 2 Å for each metal. Elements past Kr have def2's scalar-relativistic core potentials, and there is no other relativity, no spin–orbit coupling and no counterpoise correction. The second continuum is C-PCM, with 1.2 times the van der Waals radii (1.32 Å for H, and at least 2.4 Å for metals) and no surface tensions. The values in a vacuum are on the same structures. There most ions with two or more negative charges don't bind their last electrons, which only the basis holds in. CCSD(T) is a composite estimate of its basis limit in a vacuum, with ωB97M-V's solvation energy added: Hartree–Fock in quadruple zeta, MP2's correlation extrapolated from triple and quadruple zeta (both by PySCF), and Psi4's DLPNO-CCSD(T) less its local MP2 in triple zeta, with its normal cut-offs, but for a tight one on pairs and looser ones on triples. The bases are jun-cc-pV(n+d)Z for H, B to F and Al to Cl, cc-pwCVnZ for the d block, and aug-cc-pwCVnZ less its highest diffuse shell for the heavier p block, with core potentials from Cu on. The d block's outer cores and the heavier p block's d shells are correlated, and other cores are frozen. On 14 small reactions of ours, the local approximation was 0.014 eV (0.6% of their mean size) from canonical CCSD(T) on average, and at most 0.04 eV (3%), and bound every complex a little too weakly.", "charges_and_bond_orders": "Charges, Wiberg's bond orders (both in intrinsic atomic orbitals) and frontier levels are ωB97M-V's in SMD. Atoms are numbered by their lines in that point's own structure, and angles are in degrees.", "free_energies": "A free energy adds to each method's energy the zero-point and thermal terms of a rigid rotor and harmonic oscillator, with Grimme's free-rotor entropy for soft modes, at 1 mol/L. Each state is the lowest arrangement that was found for it, with no symmetry number or entropy of conformers, so values are for one bond. Changes of conformer and of hydrogen bonds, the moves of protons away from an intermediate's centre or within the reactants' and products' complexes, and a metal's uptake of water are all taken to be fast.", "barriers_and_rates": "The barrier is the largest rise in free energy along the path, from the separate reactants, their complex, or any intermediate that is reached before that rise's top. B3LYP-D4, with estimated thermal terms, judges which minima off the path are so reached. But where such a minimum seemed deep enough to raise the barrier, and its way in lay within about 30 kJ/mol of that top, ωB97M-V at 25 °C settles it for all methods. Every method's barrier is along the path that is lowest by ωB97M-V, which needn't be its own lowest. Rates are Eyring's, with no tunnelling or recrossing. The continuum is that of pure water at 25 °C at every temperature, which is a rough stand-in for a hot or concentrated bath, and its own entropy is counted in the energy. Bringing molecules together costs a gas's entropy here, so a barrier from the separate reactants probably grows too fast with temperature, by roughly 15 kJ/mol in 100 K, and these rates give no reliable activation energy."}, "known_errors": "These calculations missed their check against measurements, in every method. On 31 measured rates of molecules in water, ωB97M-V's barriers are 13 kJ/mol (17%) off on average, which is over a hundredfold in rate. It orders 49 of 53 clearly different pairs of molecules' rates rightly, but its differences are about as far off as the measured ones are large. Against 19 etch rates of Si, Ge and their compounds, each taken as one site's barrier, it's 27 kJ/mol (30%) off, and orders only 16 of 21 clear pairs rightly, so it doesn't predict selectivities. Its 22 activation energies are 30 kJ/mol (51%) too low on average. No molecule tested an oxidation, fluoride's attack on Si, or any bond of Si or Ge but Si–O, and nothing tested HfO₂, ZrO₂, a low-k film or any III–V compound but AlN. For metals, ωB97M-V's barriers are 15 kJ/mol (29%) too low on average for eight exchanges on dissolved Al and Ga. Against nine etch rates of metals' oxides they are 44 (54%) too low, and order only 8 of 14 clear pairs rightly. In our own tests, three new searches in place of the one, with an earlier and less thorough way of following them up, moved 102 barriers by 4 kJ/mol (6%) on average, 13 of them by over 10, and by at most 26. Converging and vibrating the structures again in a triple-zeta basis on every atom moved 21 smaller cases' barriers by 1.2 kJ/mol (1.4%) on average, and by at most 4. The forces leave out the grid's response. Adding it, on a finer grid, moved 34 structures' free energies by 0.3 kJ/mol on average (0.4% of a typical barrier), and by at most 3.", "separate_reactants": {"about": "The zero of every level is the cluster alone at 1 mol/L, and the etchant together with its waters at 1 mol/L, each in the continuum. Its metal has taken up no more water there, so the other levels include any that it then binds. The etchant's waters are arranged as in a further search, for forms with fewer hydrogen bonds, whose softer vibrations lower the free energy. ", "cluster": {"centre": "Mo6", "centre's_charge": 1.9, "centre's_neighbours": [{"atoms": "Mo6–N5", "group": "NH(Mo), which leaves", "length_ang": 1.949, "bond_order": 0.83, "charge": -0.98, "hydrogen_bonds_accepted": 0}, {"atoms": "Mo6–O7", "group": "O", "length_ang": 1.699, "bond_order": 1.72, "charge": -0.62, "hydrogen_bonds_accepted": 0, "angle_from_the_leaving_atom": 108}, {"atoms": "Mo6–O8", "group": "O", "length_ang": 1.699, "bond_order": 1.72, "charge": -0.62, "hydrogen_bonds_accepted": 0, "angle_from_the_leaving_atom": 108}, {"atoms": "Mo6–O9", "group": "OH", "length_ang": 1.877, "bond_order": 0.84, "charge": -0.78, "hydrogen_bonds_accepted": 0, "angle_from_the_leaving_atom": 111}], "highest_filled_eV": -10.605, "lowest_empty_eV": -0.742}, "etchant_with_its_waters": {"molecules": "HO₂⁻ + 3 H₂O", "highest_filled_eV": -8.871, "imaginary_modes_counted_as_real_per_cm": ["54i"]}}, "mechanism": "binding first: the metal takes a new group, beside its waters or in place of one, and the bond breaks afterwards", "lowest_path_found": [{"point": "the reactants' complex", "molecules": "Mo₂H₆NO₈⁻ + H₂O₂ + H₂O", "free_energy_at_25_C_kJ_per_mol": {"ωB97M-V": -64.7, "PBE0-D3(BJ)": -59.7, "r²SCAN-D4": -75.6, "LC-ωPBE-D3(BJ)": -64.6, "ωB97M-V in C-PCM": -85.7}, "energy_without_thermal_terms_by_ωB97M-V_kJ_per_mol": -170.9, "centre": "Mo6", "centre's_charge": 1.8, "centre's_neighbours": [{"atoms": "Mo6–N5", "group": "NH₂(Mo), which leaves", "length_ang": 2.29, "bond_order": 0.31, "charge": -0.97, "hydrogen_bonds_accepted": 0}, {"atoms": "Mo6–O7", "group": "O", "length_ang": 1.728, "bond_order": 1.59, "charge": -0.72, "hydrogen_bonds_accepted": 0, "angle_from_the_leaving_atom": 92}, {"atoms": "Mo6–O8", "group": "O", "length_ang": 1.749, "bond_order": 1.45, "charge": -0.74, "hydrogen_bonds_accepted": 1, "angle_from_the_leaving_atom": 89}, {"atoms": "Mo6–O9", "group": "O", "length_ang": 1.74, "bond_order": 1.52, "charge": -0.76, "hydrogen_bonds_accepted": 0, "angle_from_the_leaving_atom": 152}, {"atoms": "Mo6–O12", "group": "OH₂", "length_ang": 2.365, "bond_order": 0.17, "charge": -0.73, "hydrogen_bonds_accepted": 0, "angle_from_the_leaving_atom": 72}, {"atoms": "Mo6–O13", "group": "OH₂", "length_ang": 2.313, "bond_order": 0.21, "charge": -0.76, "hydrogen_bonds_accepted": 0, "angle_from_the_leaving_atom": 74}]}, {"point": "saddle 1", "what": "Between the two ends of its descents, Mo6–O11 forms.", "unstable_mode_per_cm": "80i", "that_mode_mostly_changes": ["Mo6–O11"], "free_energy_at_25_C_kJ_per_mol": {"ωB97M-V": -57.2, "PBE0-D3(BJ)": -60.6, "r²SCAN-D4": -61.1, "LC-ωPBE-D3(BJ)": -57.7, "ωB97M-V in C-PCM": -71.5}, "energy_without_thermal_terms_by_ωB97M-V_kJ_per_mol": -147.1, "centre": "Mo6", "centre's_charge": 1.84, "centre's_neighbours": [{"atoms": "Mo6–N5", "group": "NH₂(Mo), which leaves", "length_ang": 2.118, "bond_order": 0.49, "charge": -0.96, "hydrogen_bonds_accepted": 0}, {"atoms": "Mo6–O7", "group": "O", "length_ang": 1.714, "bond_order": 1.65, "charge": -0.67, "hydrogen_bonds_accepted": 0, "angle_from_the_leaving_atom": 105}, {"atoms": "Mo6–O8", "group": "O", "length_ang": 1.731, "bond_order": 1.52, "charge": -0.71, "hydrogen_bonds_accepted": 1, "angle_from_the_leaving_atom": 113}, {"atoms": "Mo6–O9", "group": "O", "length_ang": 1.736, "bond_order": 1.47, "charge": -0.7, "hydrogen_bonds_accepted": 2, "angle_from_the_leaving_atom": 110}, {"atoms": "Mo6–O11", "group": "OH(O)", "length_ang": 3.107, "bond_order": 0.04, "charge": -0.45, "hydrogen_bonds_accepted": 0, "angle_from_the_leaving_atom": 64}]}, {"point": "intermediate 1", "what": "an intermediate with the bond whole, and a new group other than water on the metal", "molecules": "Mo₂H₄NO₈⁻ + 3 H₂O", "free_energy_at_25_C_kJ_per_mol": {"ωB97M-V": -59.8, "PBE0-D3(BJ)": -63.7, "r²SCAN-D4": -72.8, "LC-ωPBE-D3(BJ)": -59.4, "ωB97M-V in C-PCM": -76.3}, "energy_without_thermal_terms_by_ωB97M-V_kJ_per_mol": -156.9, "centre": "Mo6", "centre's_charge": 1.8, "centre's_neighbours": [{"atoms": "Mo6–N5", "group": "NH₂(Mo), which leaves", "length_ang": 2.163, "bond_order": 0.43, "charge": -0.96, "hydrogen_bonds_accepted": 0}, {"atoms": "Mo6–O7", "group": "O", "length_ang": 1.728, "bond_order": 1.58, "charge": -0.72, "hydrogen_bonds_accepted": 0, "angle_from_the_leaving_atom": 91}, {"atoms": "Mo6–O8", "group": "O", "length_ang": 1.74, "bond_order": 1.48, "charge": -0.75, "hydrogen_bonds_accepted": 1, "angle_from_the_leaving_atom": 114}, {"atoms": "Mo6–O9", "group": "O", "length_ang": 1.731, "bond_order": 1.54, "charge": -0.75, "hydrogen_bonds_accepted": 0, "angle_from_the_leaving_atom": 124}, {"atoms": "Mo6–O11", "group": "OH(O)", "length_ang": 2.398, "bond_order": 0.18, "charge": -0.42, "hydrogen_bonds_accepted": 0, "angle_from_the_leaving_atom": 74}]}, {"point": "saddle 2", "what": "Between the two ends of its descents, H23 moves from O11 to O14.", "unstable_mode_per_cm": "492i", "that_mode_mostly_changes": ["O14–H23", "O11–H23"], "free_energy_at_25_C_kJ_per_mol": {"ωB97M-V": -61.1, "PBE0-D3(BJ)": -52.6, "r²SCAN-D4": -77.1, "LC-ωPBE-D3(BJ)": -63.6, "ωB97M-V in C-PCM": -95.6}, "energy_without_thermal_terms_by_ωB97M-V_kJ_per_mol": -156.9, "note": "By ωB97M-V, with the thermal terms, it lies under a neighbouring minimum, and so is no barrier from that side.", "centre": "Mo6", "centre's_charge": 1.81, "centre's_neighbours": [{"atoms": "Mo6–N5", "group": "NH₂(Mo), which leaves", "length_ang": 2.154, "bond_order": 0.46, "charge": -0.94, "hydrogen_bonds_accepted": 0}, {"atoms": "Mo6–O7", "group": "O", "length_ang": 1.725, "bond_order": 1.59, "charge": -0.72, "hydrogen_bonds_accepted": 0, "angle_from_the_leaving_atom": 115}, {"atoms": "Mo6–O8", "group": "O", "length_ang": 1.745, "bond_order": 1.48, "charge": -0.74, "hydrogen_bonds_accepted": 1, "angle_from_the_leaving_atom": 90}, {"atoms": "Mo6–O9", "group": "O", "length_ang": 1.753, "bond_order": 1.41, "charge": -0.78, "hydrogen_bonds_accepted": 2, "angle_from_the_leaving_atom": 125}, {"atoms": "Mo6–O11", "group": "O(O)", "length_ang": 2.296, "bond_order": 0.24, "charge": -0.49, "hydrogen_bonds_accepted": 1, "angle_from_the_leaving_atom": 71}], "other_changing_bonds": [{"atoms": "O11–H23", "length_ang": 1.207, "bond_order": 0.41}, {"atoms": "O14–H23", "length_ang": 1.197, "bond_order": 0.43}]}, {"point": "intermediate 2", "what": "an intermediate with the bond whole, and a new group other than water on the metal", "molecules": "Mo₂H₂NO₇⁻ + 4 H₂O", "free_energy_at_25_C_kJ_per_mol": {"ωB97M-V": -97.4, "PBE0-D3(BJ)": -104.5, "r²SCAN-D4": -109.6, "LC-ωPBE-D3(BJ)": -98.7, "ωB97M-V in C-PCM": -123.4}, "energy_without_thermal_terms_by_ωB97M-V_kJ_per_mol": -182.7, "note": "It's the same molecule as intermediate 3, but for its conformer and any protons away from the centre, with a side-on ligand's further bond counted otherwise. So no saddle need be crossed between them.", "centre": "Mo6", "centre's_charge": 1.84, "centre's_neighbours": [{"atoms": "Mo6–N5", "group": "NH₂(Mo), which leaves", "length_ang": 2.112, "bond_order": 0.53, "charge": -0.93, "hydrogen_bonds_accepted": 0}, {"atoms": "Mo6–O7", "group": "O", "length_ang": 1.717, "bond_order": 1.61, "charge": -0.66, "hydrogen_bonds_accepted": 1, "angle_from_the_leaving_atom": 99}, {"atoms": "Mo6–O8", "group": "O", "length_ang": 1.707, "bond_order": 1.68, "charge": -0.65, "hydrogen_bonds_accepted": 0, "angle_from_the_leaving_atom": 99}, {"atoms": "Mo6–O10", "group": "O(O)", "length_ang": 1.982, "bond_order": 0.6, "charge": -0.48, "hydrogen_bonds_accepted": 0, "angle_from_the_leaving_atom": 83}, {"atoms": "Mo6–O11", "group": "O(O)", "length_ang": 1.915, "bond_order": 0.76, "charge": -0.42, "hydrogen_bonds_accepted": 0, "angle_from_the_leaving_atom": 127}]}, {"point": "intermediate 3", "what": "an intermediate with the bond whole, and a new group other than water on the metal", "molecules": "Mo₂H₄NO₈⁻ + 3 H₂O", "free_energy_at_25_C_kJ_per_mol": {"ωB97M-V": -69.7, "PBE0-D3(BJ)": -72.1, "r²SCAN-D4": -93.1, "LC-ωPBE-D3(BJ)": -69.8, "ωB97M-V in C-PCM": -98.8}, "energy_without_thermal_terms_by_ωB97M-V_kJ_per_mol": -146.7, "centre": "Mo6", "centre's_charge": 1.9, "centre's_neighbours": [{"atoms": "Mo6–N5", "group": "NH₂(Mo), which leaves", "length_ang": 2.568, "bond_order": 0.17, "charge": -0.97, "hydrogen_bonds_accepted": 0}, {"atoms": "Mo6–O7", "group": "OH", "length_ang": 1.851, "bond_order": 0.95, "charge": -0.76, "hydrogen_bonds_accepted": 0, "angle_from_the_leaving_atom": 79}, {"atoms": "Mo6–O8", "group": "O", "length_ang": 1.702, "bond_order": 1.72, "charge": -0.58, "hydrogen_bonds_accepted": 1, "angle_from_the_leaving_atom": 179}, {"atoms": "Mo6–O9", "group": "OH", "length_ang": 1.853, "bond_order": 0.95, "charge": -0.76, "hydrogen_bonds_accepted": 0, "angle_from_the_leaving_atom": 80}, {"atoms": "Mo6–O10", "group": "O(O)", "length_ang": 1.935, "bond_order": 0.71, "charge": -0.44, "hydrogen_bonds_accepted": 0, "angle_from_the_leaving_atom": 77}, {"atoms": "Mo6–O11", "group": "O(O)", "length_ang": 1.943, "bond_order": 0.69, "charge": -0.45, "hydrogen_bonds_accepted": 0, "angle_from_the_leaving_atom": 76}]}, {"point": "saddle 3", "what": "Between the two ends of its descents, Mo6–N5 breaks.", "unstable_mode_per_cm": "59i", "that_mode_mostly_changes": ["N5–Mo6"], "free_energy_at_25_C_kJ_per_mol": {"ωB97M-V": -64.0, "PBE0-D3(BJ)": -72.6, "r²SCAN-D4": -91.2, "LC-ωPBE-D3(BJ)": -65.5, "ωB97M-V in C-PCM": -93.9}, "energy_without_thermal_terms_by_ωB97M-V_kJ_per_mol": -133.7, "centre": "Mo6", "centre's_charge": 1.93, "centre's_neighbours": [{"atoms": "Mo6–N5", "group": "NH₂(Mo), which leaves", "length_ang": 3.295, "bond_order": 0.04, "charge": -0.96, "hydrogen_bonds_accepted": 0}, {"atoms": "Mo6–O7", "group": "OH", "length_ang": 1.843, "bond_order": 0.97, "charge": -0.75, "hydrogen_bonds_accepted": 0, "angle_from_the_leaving_atom": 78}, {"atoms": "Mo6–O8", "group": "O", "length_ang": 1.695, "bond_order": 1.72, "charge": -0.59, "hydrogen_bonds_accepted": 1, "angle_from_the_leaving_atom": 172}, {"atoms": "Mo6–O9", "group": "OH", "length_ang": 1.824, "bond_order": 1.03, "charge": -0.73, "hydrogen_bonds_accepted": 0, "angle_from_the_leaving_atom": 79}, {"atoms": "Mo6–O10", "group": "O(O)", "length_ang": 1.947, "bond_order": 0.66, "charge": -0.45, "hydrogen_bonds_accepted": 0, "angle_from_the_leaving_atom": 64}, {"atoms": "Mo6–O11", "group": "O(O)", "length_ang": 1.922, "bond_order": 0.73, "charge": -0.44, "hydrogen_bonds_accepted": 0, "angle_from_the_leaving_atom": 68}], "other_imaginary_modes_counted_as_real_per_cm": ["7i"]}, {"point": "the products' complex", "molecules": "MoH₇NO₅ + MoHO₅⁻ + H₂O", "free_energy_at_25_C_kJ_per_mol": {"ωB97M-V": -130.1, "PBE0-D3(BJ)": -126.1, "r²SCAN-D4": -154.2, "LC-ωPBE-D3(BJ)": -127.6, "ωB97M-V in C-PCM": -158.0}, "energy_without_thermal_terms_by_ωB97M-V_kJ_per_mol": -234.2, "centre": "Mo6", "centre's_charge": 1.86, "centre's_neighbours": [{"atoms": "Mo6–N5", "group": "NH₃(Mo), which leaves", "length_ang": 5.862, "bond_order": 0, "charge": -0.8, "hydrogen_bonds_accepted": 0}, {"atoms": "Mo6–O7", "group": "O", "length_ang": 1.728, "bond_order": 1.55, "charge": -0.75, "hydrogen_bonds_accepted": 0}, {"atoms": "Mo6–O8", "group": "O", "length_ang": 1.746, "bond_order": 1.41, "charge": -0.78, "hydrogen_bonds_accepted": 1}, {"atoms": "Mo6–O9", "group": "O", "length_ang": 1.738, "bond_order": 1.49, "charge": -0.74, "hydrogen_bonds_accepted": 1}, {"atoms": "Mo6–O11", "group": "O(O)", "length_ang": 1.961, "bond_order": 0.6, "charge": -0.48, "hydrogen_bonds_accepted": 1}]}], "another_path": {"mechanism": "binding first: the metal takes a new group, beside its waters or in place of one, and the bond breaks afterwards", "points": ["the reactants' complex", "saddle 1", "intermediate 1", "saddle 2", "intermediate 2", {"point": "saddle 4", "what": "Between the two ends of its descents, Mo6–N5 breaks.", "unstable_mode_per_cm": "22i", "that_mode_mostly_changes": ["N5–Mo6"], "free_energy_at_25_C_kJ_per_mol": {"ωB97M-V": -62.9, "PBE0-D3(BJ)": -68.8, "r²SCAN-D4": -83.5, "LC-ωPBE-D3(BJ)": -61.4, "ωB97M-V in C-PCM": -92.7}, "energy_without_thermal_terms_by_ωB97M-V_kJ_per_mol": -145.5, "centre": "Mo6", "centre's_charge": 1.89, "centre's_neighbours": [{"atoms": "Mo6–N5", "group": "NH₂(Mo), which leaves", "length_ang": 3.21, "bond_order": 0.04, "charge": -0.95, "hydrogen_bonds_accepted": 0}, {"atoms": "Mo6–O7", "group": "O", "length_ang": 1.701, "bond_order": 1.72, "charge": -0.63, "hydrogen_bonds_accepted": 0, "angle_from_the_leaving_atom": 73}, {"atoms": "Mo6–O8", "group": "O", "length_ang": 1.706, "bond_order": 1.68, "charge": -0.65, "hydrogen_bonds_accepted": 0, "angle_from_the_leaving_atom": 180}, {"atoms": "Mo6–O9", "group": "OH", "length_ang": 1.845, "bond_order": 0.94, "charge": -0.78, "hydrogen_bonds_accepted": 0, "angle_from_the_leaving_atom": 73}, {"atoms": "Mo6–O10", "group": "O(O)", "length_ang": 1.938, "bond_order": 0.67, "charge": -0.44, "hydrogen_bonds_accepted": 1, "angle_from_the_leaving_atom": 74}]}, "the products' complex"], "barrier_at_25_C_kJ_per_mol": {"ωB97M-V": 34.6, "PBE0-D3(BJ)": 35.7, "r²SCAN-D4": 26.1, "LC-ωPBE-D3(BJ)": 37.3, "ωB97M-V in C-PCM": 30.7}}, "net_reaction": {"about": "That bond's reaction with the neutral reagent, between separate molecules in the continuum with no explicit water, each at 1 mol/L but for water, which is pure. The form of [NH2][Mo](=[O])(=[O])[OH] that is used has NH₃(Mo) and O(Mo) in place of the named form's NH₂(Mo) and OH(Mo), since none was found that is clearly lower by ωB97M-V. Against eight measured equilibria, ωB97M-V's net reactions are 28 kJ/mol (109%) too favourable for the four in which HF replaces a borate's OH, and 6 (47%) off on average for the rest.", "smiles": "OO + [O]=[Mo](=[O])([OH])[NH][Mo](=[O])(=[O])[OH] >> [NH2][Mo](=[O])(=[O])[OH] + [O]=[Mo](=[O])([OH])[O]O", "free_energy_at_25_C_kJ_per_mol": {"ωB97M-V": -50.3, "PBE0-D3(BJ)": -46.6, "r²SCAN-D4": -62.8, "LC-ωPBE-D3(BJ)": -47.8, "CCSD(T)": -58.7, "ωB97M-V in C-PCM": -51.3}, "energy_without_thermal_terms_by_ωB97M-V_kJ_per_mol": -52.7}, "other_saddles_or_held_points": {"about": "These are the structures' own B3LYP-D4 energies, with no thermal terms, above the reactants' complex. None is on the paths above.", "list": [{"between": ["intermediate 2", "an intermediate with the bond whole, and a new group other than water on the metal"], "is_a_saddle": true, "energy_kJ_per_mol": 13.0, "changing_bonds_ang": ["N–H 1.34", "O–H 1.19"]}, {"between": ["the reactants' complex", "an intermediate with the bond whole, and a new group other than water on the metal"], "is_a_saddle": true, "energy_kJ_per_mol": 17.5, "changing_bonds_ang": ["Mo–O 2.97"]}, {"between": ["the products' complex", "intermediate 1"], "is_a_saddle": true, "energy_kJ_per_mol": 35.7, "changing_bonds_ang": ["N–Mo 2.96"]}]}, "starts_in_the_search": 7421, "doubts": ["Some of these results are doubtful; see the notes after them."], "series": ["MO₂(OH)–NHMO₂OH, in which what changes is the element M", "MoO₂(OH)–NHMoO₂OH with each etchant"], "structures_ang": {"the separate cluster": ["O 0.164 -0.481 -2.992", "Mo 0.051 0.493 -1.607", "O 1.577 1.134 -1.212", "O -1.147 1.915 -1.856", "N -0.518 -0.642 -0.127", "Mo -0.017 -0.482 1.750", "O 0.111 1.175 2.108", "O -1.243 -1.191 2.688", "O 1.590 -1.389 2.093", "H -1.884 1.821 -2.487", "H -1.121 -1.439 -0.374", "H 2.438 -0.914 2.017"], "the reactants' complex": ["O -2.144 2.719 1.447", "Mo -0.992 1.848 0.510", "O 0.550 2.617 0.781", "O -1.516 1.940 -1.144", "N -1.131 -0.051 1.329", "Mo 0.536 -1.578 0.965", "O -0.123 -2.672 2.130", "O 1.642 -0.558 1.858", "O 1.530 -2.542 -0.089", "O 2.810 1.657 -0.229", "O 3.475 1.140 0.942", "O 0.672 0.084 -0.711", "O -1.182 -2.130 -0.482", "O -2.009 -0.477 -2.394", "H -1.504 -0.527 -3.220", "H -1.195 0.042 2.350", "H 2.064 2.200 0.153", "H 2.824 0.463 1.290", "H 1.560 0.521 -0.734", "H -1.456 -1.506 -1.218", "H 0.442 -0.172 -1.618", "H -0.988 -2.975 -0.917", "H -1.840 0.425 -2.039", "H -2.023 -0.467 1.038"], "saddle 1": ["O -0.921 1.136 -3.060", "Mo -1.351 1.672 -1.473", "O -2.265 3.127 -1.565", "O -2.243 0.452 -0.636", "N 0.429 2.046 -0.404", "Mo 1.846 0.480 -0.255", "O 2.874 0.700 -1.608", "O 2.791 0.541 1.194", "O 1.046 -1.054 -0.400", "O 0.957 0.415 3.226", "O 0.043 0.925 2.236", "O -0.121 -3.008 1.117", "O -0.030 -1.600 -2.987", "O -1.798 -0.924 1.779", "H -0.381 -0.701 -3.141", "H 0.885 2.874 -0.814", "H 1.779 0.334 2.686", "H -0.482 -3.679 0.518", "H 0.379 -1.524 -2.102", "H 0.377 -2.389 0.535", "H 0.170 2.291 0.565", "H -1.295 -1.744 1.554", "H -0.622 0.179 2.122", "H -2.065 -0.548 0.915"], "intermediate 1": ["O -0.117 -2.282 -3.410", "Mo 0.462 -1.717 -1.891", "O 0.757 -3.047 -0.818", "O 1.902 -0.778 -2.102", "N -0.995 -0.499 -1.028", "Mo -0.875 1.638 -1.339", "O -1.471 1.477 -2.953", "O -2.069 2.549 -0.460", "O 0.615 2.510 -1.478", "O -0.487 0.248 1.661", "O 0.148 1.205 0.786", "O -2.568 1.823 2.162", "O 2.144 -2.363 1.516", "O 2.482 0.170 0.513", "H 1.636 -2.688 0.739", "H -0.999 -0.657 -0.005", "H -1.269 0.790 1.978", "H -2.391 2.548 2.781", "H 1.512 -2.384 2.251", "H -2.486 2.222 1.265", "H -1.908 -0.809 -1.386", "H 2.413 -0.710 0.962", "H 1.096 0.816 0.694", "H 2.467 -0.063 -0.439"], "saddle 2": ["O -1.712 0.352 -1.928", "Mo -1.809 0.674 -0.245", "O -2.572 2.187 -0.132", "O -3.230 -0.449 0.380", "N 0.222 1.537 -0.323", "Mo 2.048 0.403 -0.191", "O 3.470 1.331 0.110", "O 1.992 0.131 -1.914", "O 2.183 -1.200 0.508", "O 1.782 -0.102 2.893", "O 1.283 0.845 1.929", "O 0.114 -1.710 -2.729", "O -0.740 -1.492 -0.143", "O -1.091 0.542 1.764", "H 0.018 -1.600 0.458", "H 0.252 2.017 -1.228", "H 2.029 -0.851 2.297", "H -0.619 -1.085 -2.878", "H -0.392 -1.731 -1.040", "H 0.873 -1.109 -2.541", "H 0.240 2.283 0.381", "H -1.403 -0.236 2.250", "H 0.090 0.664 1.918", "H -3.028 -1.400 0.402"], "intermediate 2": ["O -0.262 2.599 -0.521", "Mo 1.153 1.605 -0.407", "O 2.554 2.594 -0.282", "O 1.268 0.565 -1.784", "N 0.991 0.481 1.352", "Mo 2.020 -1.352 1.561", "O 0.963 -2.351 0.650", "O 1.828 -1.592 3.240", "O -2.575 1.890 -1.856", "O 3.536 -0.315 0.813", "O 3.838 -1.713 1.078", "O -0.246 -1.794 -1.831", "O -1.743 -0.116 1.725", "O -2.569 -0.678 -0.798", "H -1.828 -0.930 2.244", "H -1.739 2.195 -1.433", "H -2.396 1.914 -2.809", "H 1.290 1.090 2.126", "H 0.252 -0.961 -1.971", "H 0.154 -2.145 -1.009", "H -2.074 -0.353 0.817", "H -0.027 0.264 1.520", "H -2.611 0.211 -1.223", "H -1.776 -1.108 -1.200"], "intermediate 3": ["O 0.465 3.138 -2.621", "Mo 1.100 1.719 -1.859", "O 1.534 0.544 -3.067", "O 2.459 2.153 -0.862", "N -0.317 0.916 -0.674", "Mo -0.107 -1.105 0.896", "O 1.120 0.052 1.660", "O 0.010 -2.430 1.957", "O 0.497 -1.866 -0.681", "O -1.716 -0.226 1.512", "O -1.979 -1.120 0.376", "O 1.450 2.644 1.664", "O -2.460 -2.983 3.402", "O -0.243 -1.558 -3.169", "H -1.154 -1.238 -3.258", "H -0.674 1.622 -0.021", "H 0.161 -1.733 -1.626", "H -1.119 0.616 -1.239", "H 1.930 2.685 0.806", "H 2.094 2.911 2.338", "H -1.608 -2.847 2.947", "H -2.969 -2.189 3.179", "H 1.202 1.061 1.671", "H 0.324 -0.770 -3.333"], "saddle 3": ["O 0.301 3.106 -3.205", "Mo 0.848 2.085 -1.910", "O 1.929 0.876 -2.588", "O 1.631 3.020 -0.666", "N -0.657 1.162 -1.091", "Mo -0.316 -1.549 0.750", "O 1.090 -0.519 1.348", "O -0.340 -2.895 1.781", "O 0.171 -2.166 -0.896", "O -1.581 -0.223 1.407", "O -2.163 -1.136 0.415", "O 1.142 2.011 1.848", "O -1.951 -2.312 4.188", "O 0.537 -1.343 -3.257", "H -0.274 -1.045 -3.698", "H -0.992 1.372 -0.150", "H 0.253 -1.791 -1.861", "H -1.387 0.721 -1.652", "H 1.374 2.445 0.992", "H 1.866 2.230 2.454", "H -1.379 -2.574 3.444", "H -2.279 -1.438 3.928", "H 1.102 0.484 1.540", "H 1.077 -0.521 -3.120"], "the products' complex": ["O -0.685 3.382 0.000", "Mo -1.233 1.761 0.245", "O -2.956 1.882 0.344", "O -0.681 1.312 1.862", "N -1.403 1.497 -2.022", "Mo 1.509 -2.026 1.649", "O 2.090 -2.965 2.979", "O -0.226 -2.171 1.516", "O 2.221 -2.617 0.178", "O 1.299 0.074 2.931", "O 2.105 -0.160 1.737", "O -1.625 -0.544 -0.099", "O 0.769 0.933 -0.461", "O 1.024 -1.258 -1.982", "H 0.816 0.147 -1.076", "H -2.129 2.114 -2.395", "H 0.496 0.581 2.548", "H -1.658 0.540 -2.276", "H -2.556 -0.757 0.066", "H -1.103 -1.149 0.493", "H -0.536 1.722 -2.516", "H 1.318 0.675 0.311", "H 1.483 -1.831 -1.326", "H 1.661 -1.142 -2.704"], "saddle 4": ["O 0.041 -2.653 1.357", "Mo 1.044 -1.334 0.823", "O 0.878 0.006 1.962", "O 2.709 -1.802 0.714", "N 0.476 -0.766 -0.946", "Mo -0.136 2.384 -0.874", "O -0.093 1.917 -2.509", "O -0.459 4.059 -0.835", "O -1.537 1.553 -0.009", "O 1.653 2.159 -0.164", "O 1.200 2.425 1.192", "O -2.691 -2.283 1.203", "O 4.054 0.595 -0.187", "O -2.686 -0.567 -0.877", "H -1.728 -2.475 1.304", "H -0.480 -0.893 -1.280", "H -2.013 0.717 -0.370", "H 1.105 1.478 1.570", "H -3.100 -3.140 1.008", "H 1.135 -0.629 -1.713", "H 3.733 -0.271 0.131", "H 3.247 1.145 -0.198", "H -2.755 -1.220 -0.127", "H -3.594 -0.404 -1.174"]}, "notes_on_the_results": {"doubts": ["For saddle 4: the surface is so flat that the vibrations don't confirm it as a saddle."]}, "run_times": ["search by a learned potential (OrbMol-v2) plus a model of solvation (24 atoms): 809 s on 32 vCPUs (AMD EPYC).", "convergence of saddles, with the descents to their ends, by B3LYP-D4 in C-PCM water, in PySCF, 22 runs (24 atoms): 653 to 2,258 s each on 16 vCPUs (AMD EPYC, Intel Xeon).", "relaxation of the lowest candidates by B3LYP-D4 in C-PCM water, in PySCF, 12 runs (24 atoms): 266 to 696 s each on 16 vCPUs (AMD EPYC).", "search by a learned potential (OrbMol-v2) plus a model of solvation, 7 runs (8 to 24 atoms): 18 to 1,747 s each on 16 vCPUs (AMD EPYC, Intel Xeon).", "vibrations by B3LYP-D4 in C-PCM water, in PySCF, 11 runs (24 atoms): 596 to 1,005 s each on 32 vCPUs (AMD EPYC, Intel Xeon).", "def2-TZVPD single points in PySCF, in four functionals in SMD water, and in ωB97M-V also in C-PCM and a vacuum, 18 runs (24 atoms): 930 to 1,253 s each on 8 vCPUs (AMD EPYC, Intel Xeon).", "relaxation of the lowest candidates by B3LYP-D4 in C-PCM water, in PySCF (12 atoms): 277 s on 8 vCPUs (AMD EPYC).", "vibrations by B3LYP-D4 in C-PCM water, in PySCF (12 atoms): 234 s on 16 vCPUs (AMD EPYC).", "relaxation of the lowest candidates by B3LYP-D4 in C-PCM water, in PySCF, 5 runs (4 to 12 atoms): 19 to 172 s each on 4 vCPUs (AMD EPYC).", "vibrations by B3LYP-D4 in C-PCM water, in PySCF, 5 runs (4 to 12 atoms): 13 to 174 s each on 4 vCPUs (AMD EPYC, Intel Xeon).", "search by a learned potential (OrbMol-v2) plus a model of solvation, with no result as it stopped with an error: 42 s on 16 vCPUs (Intel Xeon).", "def2-TZVPD single points in PySCF, in four functionals in SMD water, and in ωB97M-V also in C-PCM and a vacuum, 6 runs (4 to 12 atoms): 22 to 563 s each on 4 vCPUs (AMD EPYC, Intel Xeon).", "search by a learned potential (OrbMol-v2) plus a model of solvation, 3 runs (4 to 8 atoms): 34 to 172 s each on 4 vCPUs (AMD EPYC)."]}